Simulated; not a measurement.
{"formula": "Au2(SeO3)2(SeO4)", "space_group": "Cmc2_1", "property": "lattice thermal conductivity", "of": {"temperature_K": 600}, "method": {"name": "the phonons' Boltzmann equation with three-phonon, four-phonon and isotope scattering, and wave-like tunnelling between branches, on forces from r²SCAN+rVV10", "program": "The DFT code, phono3py 4.13 and FourPhonon 1.3, with our own scripts for the force constants", "known_error": "In our tests near 300 K, some in PBEsol, crystals that were too anharmonic for this method or had imaginary modes came out at 0.3 to 4 times the measured value."}, "notes": ["An element's sites are numbered in the order in which the structure lists them.", "Wavevectors q are in the reciprocal axes of the conventional cell.", "The values leave out spin–orbit coupling.", "The remaining notes are on the crystal's structure and ground state.", "In our tests on compounds of Rh, Ir, Pd, Pt or Au with oxygen or a halogen, the gap in r²SCAN+rVV10 was typically 30 to 50% narrower than HSE06's, which may itself be too wide."], "caution": "Some of these results are doubtful; see the notes after them.", "structure": {"cell": {"a": 16.738, "b": 6.293, "c": 8.269}, "sites": [["Au", "8b", 0.1597, 0.0324, 0], ["Se", "4a", 0, 0.1351, 0.6558], ["Se", "8b", 0.1605, 0.4587, 0.3785], ["O", "4a", 0, 0.2349, 0.476], ["O", "4a", 0, 0.2897, 0.8111], ["O", "8b", 0.0793, 0.0362, 0.1783], ["O", "8b", 0.1533, 0.3461, 0.0219], ["O", "8b", 0.1698, 0.2776, 0.535], ["O", "8b", 0.2402, 0.0287, 0.8212]], "relaxed_in": "r²SCAN+rVV10", "starting_structure": "a measured one from the Crystallography Open Database"}, "values": {"conductivity_W_per_m_K": null}, "ground_state": {"method": "r²SCAN+rVV10", "program": "dft", "energy_above_hull_meV_per_atom": 8, "magnetic_order": "none"}, "notes_on_the_results": {"notes": ["The conductivity isn't settled, since the calculation gives its phonons a mean width of 10.6% of their frequencies, which is too wide for the method, whose limit is 8%. That width may be the method's error, since the crystal has stiff bonds, with phonons up to 966 cm⁻¹, and where such bonds swing, as in a molecular ion, this method can overstate four-phonon scattering. Without four-phonon scattering, whose calculated rates are unsure once they are so high, the mean width would be 3.6%. The fitted force constants give no imaginary phonon.", "Much of the heat would pass by tunnelling between modes, which this method overestimates in a crystal of weakly bound layers, chains or molecules. The solution itself came to 1.01 W/(m K), as a mean over directions. That and the figures below may be far off, and count as no values. In our tests, crystals that were too anharmonic mostly came out at 0.4 to 0.9 times their measured conductivities, but CuI at 4 times. The force constants were fitted to the forces in 70 randomly displaced supercells, with Born charges found by perturbation theory with r²SCAN.", "By direction, the solution came to 0.87 W/(m K) along a, 1.56 along b and 0.59 along c. The lowest isn't settled, since much of it is tunnelling between modes, which this method overestimates across weakly bound layers or chains.", "The heat capacity is 2.60 MJ/(m³ K). In displacements as large as classical thermal motion's, the cubic forces are 21% of the harmonic ones. The strongest bonds set that figure, which says little of a loosely held atom. Over all the modes, most of which carry little heat, the phonons' widths are on average 10.6% of their frequencies, and would be 3.6% without four-phonon scattering. Four-phonon collisions make 52% of the scattering of those that carry the heat.", "Half of the heat is carried by phonons below 50 cm⁻¹, and nine tenths below 685, in a spectrum that reaches 966 and whose widest gap runs from 601 to 654. Half is carried by free paths of over 3.5 nm, in modes that hold 1.3% of the heat capacity. Half is carried by phonons that are faster than 1.9 km/s, and half by those that live longer than 1.3 ps. These medians follow whichever modes still carry the heat, so more scattering can raise them.", "By frequency, in steps of 100 cm⁻¹ from zero, the shares of the heat are 68, 11, 4, 3, 1, 1, 4 and 7%, with 1% above 800. By branch, counted from the lowest at each wavevector, the first 6 carry 12, 16, 8, 15, 10 and 1%, and the other 84 together 37%.", "These are the 8 modes with the largest shares of the heat on this mesh of 210 wavevectors, each with its number of equivalent wavevectors, its frequency, speed and lifetime, and their joint share: branch 4 at q = (0, 1/7, 1/5), ×4, 47 cm⁻¹, 4.8 km/s, 3.0 ps, 4.2%; branch 4 at q = (1/3, 1/7, 1/5), ×8, 48 cm⁻¹, 4.6 km/s, 1.5 ps, 3.2%; branch 2 at q = (1/3, 1/7, 1/5), ×8, 31 cm⁻¹, 2.4 km/s, 3.8 ps, 2.3%; branch 2 at q = (1/3, 1/7, 0), ×4, 25 cm⁻¹, 3.1 km/s, 4.2 ps, 2.3%; branch 2 at q = (0, 1/7, 1/5), ×4, 23 cm⁻¹, 2.4 km/s, 6.1 ps, 2.1%; branch 1 at q = (1/3, 1/7, 1/5), ×8, 20 cm⁻¹, 1.7 km/s, 5.6 ps, 1.7%; branch 5 at q = (1/3, 1/7, 2/5), ×8, 51 cm⁻¹, 3.4 km/s, 1.6 ps, 1.6%; branch 4 at q = (2/3, 1/7, 1/5), ×8, 49 cm⁻¹, 3.9 km/s, 1.1 ps, 1.4%. The modes nearest Γ also stand for the longer waves that the mesh misses, so their shares, and those of the lowest frequencies, depend on the mesh. The four-phonon rates are sampled at random, so the lifetime and share of a mode that is scattered mostly that way can be far off.", "It would be 84% higher without four-phonon scattering, the same with one isotope of each element, and 1% lower by relaxation times, which treat every collision as resisting the flow. Tunnelling between modes gives 51% of it, or 0.51 W/(m K), which is left out of the shares of the heat above. Our own correction for the longest sound waves, which phono3py's mesh samples poorly, gives 5% of the conductivity. In grains of 100 nm, whose walls scatter every phonon, it is 0.98 W/(m K), or 97% as much. That includes 0.51 W/(m K) of tunnelling, which was calculated again with the walls' scattering added to the modes' widths. Of the heat in those grains, tunnelling aside, half is carried below 51 cm⁻¹ and nine tenths below 686, and the lowest three branches carry 34%. Tunnelling isn't calculated again for the mean values without four-phonon scattering and with one isotope of each element, but is held at 0.51 W/(m K).", "By the fitted force constants, the lowest optical mode at Γ is 27 cm⁻¹, moving the atoms mostly along b, with 51% of its kinetic energy on Au, 29% on Se (20% on Se2) and 20% on O; and the lowest mode of the waves that double the cell, at q = (1, 0, 1/2), is 17 cm⁻¹, moving the atoms mostly along b, with 53% of its kinetic energy on Au, 25% on Se (23% on Se2) and 22% on O. Under 40 cm⁻¹ the fit can be off by tens of cm⁻¹, and can hide a weak instability. A mode can be low because its atoms are heavy, so these shares needn't show which atom is held most loosely.", "At 600 K its phonons are strongly damped. Heat then also shifts their frequencies, which is left out, and can change the value by a third or more. The widths and the four-phonon share may be too high, and the conductivity too low, since the crystal has stiff bonds, with phonons up to 966 cm⁻¹, and where such bonds swing, as in a molecular ion, this method can overstate four-phonon scattering.", "A separate calculation of its harmonic spectrum, by frozen waves, found no imaginary mode at its own wavevectors."]}, "run_times": {"this_property": ["Drawing of randomly displaced supercells: 4 s on 4 vCPUs (AMD EPYC).", "r²SCAN+rVV10 single point, 74 runs: from 13 s (90 atoms, 4 k-points) to 89 s (150 atoms, 2×2×2 k-mesh) on 16 vCPUs (AMD EPYC), summing to 42 min.", "r²SCAN DFPT permittivity and Born charges with their ground state (30 atoms, 48 k-points, further k-points of its own for the field's response): 4.3 min on 16 vCPUs (AMD EPYC).", "phono3py and FourPhonon, phonon Boltzmann transport with three-phonon scattering and randomly sampled four-phonon processes, after a fit of force constants to given forces (30 atoms, 210 three-phonon q-points): 10 min on 16 vCPUs (AMD EPYC).", "Together these used 15 vCPU-hours."]}}